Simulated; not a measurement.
{"formula": "BaInGa3", "space_group": "I4mm", "property": "electric field gradients and quadrupole couplings", "method": {"name": "r²SCAN", "program": "dft", "known_error": "In our tests on 74 crystals, 83 quadrupole couplings of various elements lay typically 10% from the measured ones, and within 25% four times in five, though small ones can be far off."}, "notes": ["Spin–orbit coupling is left out, which can move the gradients at and beside In. In our tests it moved some heavy elements' by next to nothing, and Bi's in Bi₂Se₃ by over half."], "caution": "Some of these results are doubtful; see the notes after them.", "structure": {"cell": {"a": 4.708, "c": 11.041}, "sites": [["Ba", "2a", 0, 0, 0], ["In", "2a", 0, 0, 0.3766], ["Ga", "2a", 0, 0, 0.6252], ["Ga", "4b", 0, 0.5, 0.2404]], "relaxed_in": "r²SCAN", "starting_structure": "a calculated one from the Alexandria database"}, "values": {"sites": null}, "ground_state": {"method": "r²SCAN", "program": "dft", "energy_above_hull_meV_per_atom": 30, "magnetic_order": "none"}, "notes_on_the_results": {"notes": ["The gradients are for atoms at rest. Vzz is the tensor's principal value of largest size, in 10²¹ V/m², and η its asymmetry. C_Q is the size of eQVzz/h, for ⁶⁹Ga, which has spin 3/2 and Q = +171 mb (Stone, IAEA, INDC(NDS)-0833, 2021). A site's number counts its element's sites in the structure's order. None is given as a value, since a gradient at Ga didn't settle.", "The gradient at Ga1 didn't settle, since its Vzz of about −0.03 changes by 0.19 on a coarser mesh of k-points.", "At Ga2, Vzz = −5.66 along c and η = 0.14, so ⁶⁹Ga has C_Q = 23.4 MHz and its NQR line at 11.7 MHz.", "By Löwdin's projections, Ga2's p orbital along the axis of Vzz holds 0.75 electrons, and the two across it 0.61 each on average. These counts move charge from anions to cations, so they compare only between sites with like neighbours, and to about 0.03 electron. In our tests an imbalance of under 0.2 electron followed the gradient poorly.", "Vzz at other sites: Ba +2.92, In −1.76.", "At another element's site that isn't called unsure, a coarser mesh of k-points may change the gradient by up to a quarter, or by 0.04 × 10²¹ V/m² where it is small."]}, "run_times": {"this_property": ["r²SCAN single point with electric field gradients (5 atoms, 3,888 k-points): 18 s on 16 vCPUs (AMD EPYC).", "r²SCAN single point with electric field gradients (5 atoms, 1,600 k-points): 25 s on 4 vCPUs (AMD EPYC).", "r²SCAN single point (5 atoms, 864 k-points): 22 s on 4 vCPUs (AMD EPYC).", "Together these used 7.9 vCPU-minutes."]}}